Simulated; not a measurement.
{"formula": "Ti2Pd2AlSb", "space_group": "I-42d", "property": "band gap", "method": {"name": "HSE06, without phonons or spin–orbit coupling, but for the values that name the coupling", "program": "dft", "known_error": "In our tests on nine compounds of Pd, Pt or Ir without moments, none an oxide, fluoride or chloride, HSE06 missed the measured gap by 0.3 eV on average, either way."}, "notes": ["The change that spin–orbit coupling makes to the gap is from HSE06 made self-consistent with it."], "structure": {"cell": {"a": 6.075, "c": 12.145}, "sites": [["Ti", "8c", 0, 0, 0.2448], ["Pd", "8d", 0.2383, 0.25, 0.125], ["Al", "4a", 0, 0, 0], ["Sb", "4b", 0, 0, 0.5]], "relaxed_in": "r²SCAN", "starting_structure": "a calculated one from the Open Quantum Materials Database"}, "values": {"band_gap_eV": 0.86, "gap_type": "direct", "valence_top_at": "Γ", "conduction_bottom_at": "Γ", "least_direct_gap_eV": 0.86, "band_gap_with_spin_orbit_eV": 0.85, "least_direct_gap_with_spin_orbit_eV": 0.85}, "ground_state": {"method": "r²SCAN", "program": "dft", "energy_above_hull_meV_per_atom": 59, "band_gap_eV": 0.67, "band_gap_with_spin_orbit_eV": 0.64, "magnetic_order": "none"}, "run_times": {"this_property": ["HSE06 single point with band energies (12 atoms, 75 k-points, bands at 5 k-points): 51 s on 16 vCPUs (AMD EPYC).", "HSE06 single point (12 atoms, 16 k-points): 11 s on 16 vCPUs (AMD EPYC).", "HSE06+SOC single point (12 atoms, 16 k-points): 73 s on 16 vCPUs (AMD EPYC).", "Together these used 36 vCPU-minutes."]}}